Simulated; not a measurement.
{"step": "Zn(C2H5)Cl* → Zn(C2H5)* + Cl*", "face": "Co(0001)", "about": "Part of a network of reactions for the thermal atomic layer deposition of Co on itself. The slab was cut from the crystal at rev-vdW-DF2's lattice (a = 2.478, c = 4.003 Å), and is 6.0 Å thick, with its lowest 50% of atoms held. It's a magnet in rev-vdW-DF2, with up to 1.7 μB on an atom, and the learned potentials that proposed its structures take no spin. In rev-vdW-DF2's tests of this slab with Cl, CO and an adatom, a finer k-mesh than the energies' moved an energy of adsorption by up to 0.02 eV (1.2%), a wider cell (where the site was the same) by 0.01 eV (0.7%), and more held layers by 0.02 eV (0.9%), where the percentages are of those energies' mean size. r²SCAN+rVV10 makes the clean slab a stronger magnet than rev-vdW-DF2 does (1.80 μB an atom against 1.67), and can stand apart on it: counted from CH₄ and H₂, it puts a C atom 0.67 eV higher, against at most 0.13 on the pure metals without spin.", "method": "Plane-wave PAW DFT in our DFT code. rev-vdW-DF2 made the structures and vibrations, from starts that learned potentials proposed, and r²SCAN+rVV10, optB88-vdW and RPBE are single points on those structures. optB88-vdW is close kin to rev-vdW-DF2, so their agreement shows little, and RPBE has no dispersion, so it binds large fragments too weakly. A star marks what is adsorbed. Each fragment is alone in its cell on a clean face, where a film that grows is crowded and rough. Energies are electronic, with no zero-point energy unless they say so. The slab is Co64, with its lowest 32 atoms held, in a cell of 0.85 nm² by 25 Å, with a dipole correction. Its k-mesh is 2×2 shifted for structures and 3×3 shifted for energies, which are extrapolated from a Gaussian smearing of 0.2 eV. Each energy had a search for lower electronic states. rev-vdW-DF2's also tested for a magnet, and the other methods have spin only where it found one. Wavenumbers are with the slab held still, so by the reduced mass the stretch of a bond to one of its atoms is too low, by up to about half where that atom is much the lighter. Reactants and products are each at their lowest found, and apart, from runs that aren't among those timed here. Free molecules and solids were relaxed in rev-vdW-DF2 too, in cells and meshes of their own, and each method has one cutoff for them and the slab. Atoms count as bonded within 1.22 times the sum of their covalent radii plus 0.1 Å, and hollows of different stacking aren't told apart.", "search": "The learned potential PET-MAD began 18 scans and 40 guesses with the bonds half made, and refined the lowest. DFT tried 1 of the lowest paths, and a lower one may exist. Moves between sites and conformers are taken to be faster than the step. One calculator jumped between all these structures, which is the likely cause of any warning on its trajectory's energy.", "known_errors": ["Against 15 barriers of small molecules on Ru, Rh, Ir and NiAl, derived from measurements (three are those of functionals that match molecular beams, one of them RPBE), the mean absolute error was 0.41 eV (46% of the mean size) in rev-vdW-DF2, 0.50 (55%) in r²SCAN+rVV10, 0.35 (39%) in optB88-vdW and 0.16 (18%) in RPBE. On average rev-vdW-DF2 put the 7 from the gas 0.56 eV (77%) too low, the 5 splittings on the surface 0.29 eV (31%) too low and the 3 recombinations 0.28 eV (22%) too high. In rev-vdW-DF2, 29 differences between them of over 0.2 eV (0.87 on average) were 58% off, and 86% had the right sign. So rev-vdW-DF2 missed our pass mark (0.2 eV and 25%, with differences under 50% off and 85% right in sign). RPBE met it. Trends between faces are barely tested. No measured case had a halogen, a precursor or a large ligand, or was on Mo or a silicide.", "In all 26 whole reactions that were checked against tabulated enthalpies (of metal halides, carbonyls and RuO₄), all four methods put the way from the gaseous precursor to the film too far uphill, by a mean 1.6 to 1.9 eV a molecule (47% to 57% of the mean size). Their spread doesn't show this error, and how it's shared among the steps is unknown.", "A random 162 steps were searched again on PET-MAD alone, about three times as hard and from another seed. In rev-vdW-DF2 its top was over 0.1 eV lower (about 14% of a typical barrier) in 24, and that much higher in 11. Only 10 of the lower ones were converged saddles that lead to the products, and those were at most 0.5 eV lower.", "As a test of the program alone, VASP made r²SCAN+rVV10 single points on the same structures for 1099 steps of smaller fragments without spin. Its barriers differed from our DFT code's by a mean 0.004 eV (0.6% of their mean size), and by at most 0.03."], "outcome": "On the lowest proposed path DFT found no saddle, and its start relaxed straight to the products. The top is no stationary point: DFT relaxed it with its reacting coordinates held where PET-MAD's path was highest, and with springs on any other bond within the adsorbate that was about to part. Its distances from the slab were held too, as a first relaxation slid away from that point or was otherwise unsound.", "top_above_the_free_molecule_eV": {"rev-vdW-DF2": -1.06, "r²SCAN+rVV10": -1.3, "optB88-vdW": -1.08, "RPBE": 0.25, "range": "1.55 eV, 168% of their mean size (0.24 eV without RPBE)", "signs": "differ, but only by RPBE's"}, "rates": {"about": "By transition-state theory, at kT/h over the highest in free energy of the top and the two sides, with no tunnelling, diffusion or count of equivalent paths. Where two fragments meet, a constant is per site, and is to be multiplied by both coverages. The adsorbate's atoms vibrate harmonically on a rigid slab, with imaginary modes and those under 50 cm⁻¹ raised to that, which understates the entropy of what is loosely bound.", "°C": [200, 300, 400], "backward": {"rev-vdW-DF2_zero_point_change_to_the_top_eV": -0.03, "rev-vdW-DF2_prefactor_over_the_top_at_300_°C_per_s": "4.6e+11", "log10_rate_constant_per_s": {"rev-vdW-DF2": [2.1, 3.7, 4.9], "r²SCAN+rVV10": [1.0, 2.9, 4.2], "optB88-vdW": [2.2, 3.8, 5.0], "RPBE": [-1.3, 0.9, 2.5], "range": [3.5, 2.9, 2.5], "range_without_RPBE": [1.2, 0.9, 0.8]}}}, "in_rev-vdW-DF2": {"apart": {"Zn(C2H5)*": "Zn to 3 Co", "Cl*": "Cl to 3 Co"}, "along_the_path": {"top": {"eV_against_the_top_on_the_structures_mesh": 0.0, "parting_Zn1–Cl9_Å": 2.31, "bonded": "Zn to 3 Co; Cl to 1 Co"}, "after": {"eV_against_the_top_on_the_structures_mesh": -0.91, "parting_Zn1–Cl9_Å": 3.92, "bonded": "Zn to 3 Co; Cl to 3 Co"}}, "at_the_top": {"bonds_to_the_slab_Å": {"Zn1–Co(s)": [2.42, 2.45, 2.51], "Cl9–Co(s)": [2.27]}, "own_bonds_Å": {"Zn1–C2": 2.01, "C2–H3": 1.1, "C2–H4": 1.13, "C2–C5": 1.53, "C5–H6": 1.1, "C5–H7": 1.1, "C5–H8": 1.1, "Zn1–Cl9": 2.31}, "bader_charge_e": -0.2, "bader_charges_e": {"Zn1": 0.62, "C2": -0.31, "H3": 0.02, "H4": -0.02, "C5": 0.03, "H6": -0.0, "H7": -0.01, "H8": 0.0, "Cl9": -0.54}, "work_function_eV": {"clean": 5.21, "with_it": 4.65}, "d_band_centre_of_the_bonded_atoms_when_clean_eV": -1.39, "moment_of_the_cell_μB": {"clean": 106.89, "with_it": 106.28}, "largest_move_of_a_slab_atom_Å": 0.21, "wavenumbers_cm-1": "8 41 61 77 95 136 149 174 206 222 250 447 539 875 943 988 1147 1167 1343 1359 1427 1432 2584 2903 2943 2955 2991", "structure_Å": "Zn1 0.00 0.00 1.96; C2 1.58 -1.04 2.65; H3 2.05 -0.30 3.32; H4 2.41 -1.26 1.92; C5 1.18 -2.32 3.36; H6 0.51 -2.13 4.21; H7 0.65 -3.02 2.69; H8 2.07 -2.86 3.75; Cl9 -1.99 1.08 2.42; Co(s) -0.94 -0.98 -0.08; Co(s) 1.55 -0.93 0.21; Co(s) 0.36 1.26 -0.08; Co(s) -2.13 1.20 0.16"}}, "notes": ["Zn(C2H5)Cl* has no energy, as it relaxed to Zn(C2H5)* + Cl*.", "No barrier was sought between the gas and its adsorbed state."], "run_times": ["a search for a fragment's poses with the learned potential PET-MAD (73 atoms): 607 s on 16 vCPUs (AMD EPYC).", "a search for a step's saddles with the learned potential PET-MAD (73 atoms): 1,084 s on 16 vCPUs (Intel Xeon).", "rev-vdW-DF2 search for a saddle and its ends in our DFT code, with the learned potential PET-MAD choosing the steps (73 atoms): 956 s on 16 vCPUs (AMD EPYC).", "rev-vdW-DF2 relaxation of a slab in our DFT code (64 atoms): 82 s on 16 vCPUs (Intel Xeon).", "rev-vdW-DF2 single point on a slab in our DFT code, with a search for lower electronic states, 3 runs (64 to 73 atoms): 125 to 431 s each on 16 vCPUs (AMD EPYC, Intel Xeon).", "r²SCAN+rVV10 single point on a slab in our DFT code, with a search for lower electronic states, 2 runs (64 to 73 atoms): 301 to 531 s each on 16 vCPUs (AMD EPYC, Intel Xeon).", "optB88-vdW single point on a slab in our DFT code, with a search for lower electronic states, 2 runs (64 to 73 atoms): 136 to 398 s each on 16 vCPUs (AMD EPYC, Intel Xeon).", "RPBE single point on a slab in our DFT code, with a search for lower electronic states, 2 runs (64 to 73 atoms): 103 to 329 s each on 16 vCPUs (AMD EPYC, Intel Xeon).", "rev-vdW-DF2 relaxation of a held top in our DFT code, with the learned potential PET-MAD choosing the steps (73 atoms): 112 s on 16 vCPUs (AMD EPYC).", "rev-vdW-DF2 force constants of an adsorbate by finite differences in our DFT code, 2 runs (73 atoms): 742 to 966 s each on 16 vCPUs (AMD EPYC)."]}